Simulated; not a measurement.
{"formula": "La2ScIn2", "space_group": "C2/m", "property": "orbital make-up of the electronic states", "method": {"name": "r²SCAN, with Löwdin's projections of the states", "program": "our DFT code", "known_error": "In our tests on 61 crystals, our DFT code and VASP agreed within 0.05 eV on a centre and 1 point on a share nine times in ten, but another choice of orbitals often changes a share by 10 to 60% of itself, and typically moves a centre by 0.1 eV, or by 0.3 for an early metal's d and 0.7 for a metal's p."}, "notes": ["Our DFT code projects the states on free atoms' orbitals, made orthogonal by Löwdin's method, and our own script averages over energy, so counts and shares are approximate.", "A shell's centre is the mean energy of the middle 80% of its filled states, over all its element's atoms, and its marks are the means around their 10% and 90% points. Its count includes its share of the bonds, so a formally empty shell has one too.", "Energies are from the Fermi level, and states are counted down to −12 eV, or −17 for La 5d, Sc 3d, In 5s and In 5p. A shell may have gaps between its marks, so its centre is a mean and needn't be a level. Weight in a distant band can pull a mark far out, and the centre too.", "Densities of states are of both spins, and are converged to about 5%, except beside narrow peaks and in dips. Those at the Fermi level are averaged over about 0.1 eV, so beside a steep edge they take in its tail.", "The rest of the states lies in shells that aren't named, such as most elements' outer s, or in no orbital, as between the atoms. Most metals' empty p shells aren't projected on, so their neighbours' counts and shares take in part of that weight.", "The d shells of La and Sc are wide enough to take in part of the neighbours' states, so their weight in the filled states and at the Fermi level can be too high.", "The f shell of La is empty in the free atom, so its count is mixed in from other states, and its weight in the filled states and at the Fermi level depends much on the projection.", "These states are calculated without spin–orbit coupling, which would split In 5p.", "The remaining notes are on the crystal's structure and ground state.", "r²SCAN can give a metal moments that are too large, or that the real one lacks, and can choose the wrong order."], "caution": "The crystal's structure or ground state is in some doubt; see the notes after the results.", "structure": {"cell": {"a": 12.547, "b": 4.818, "c": 11.797, "beta": 118.58}, "sites": [["La", "4i", 0.0105, 0, 0.1784], ["La", "4i", 0.1861, 0, 0.6008], ["Sc", "4i", 0.2809, 0, 0.1305], ["In", "4i", 0.3665, 0, 0.9312], ["In", "4i", 0.4835, 0, 0.6151]], "relaxed_in": "r²SCAN", "starting_structure": "a calculated one from the Alexandria database"}, "values": {"filled_shells": {"La 5d": {"electrons_per_atom": 2.0, "centre_eV": -1.12, "lower_mark_eV": -4.4, "upper_mark_eV": -0.2}, "La 4f": {"electrons_per_atom": 0.1, "centre_eV": -0.69, "lower_mark_eV": -2.8, "upper_mark_eV": -0.1}, "Sc 3d": {"electrons_per_atom": 1.6, "centre_eV": -0.9, "lower_mark_eV": -3.6, "upper_mark_eV": -0.2}, "In 5s": {"electrons_per_atom": 1.2, "centre_eV": -5.28, "lower_mark_eV": -6.4, "upper_mark_eV": -3.4}, "In 5p": {"electrons_per_atom": 2.5, "centre_eV": -1.18, "lower_mark_eV": -3.3, "upper_mark_eV": -0.3}}, "states_at_the_fermi_level_per_eV_per_atom": 0.69, "mean_states_per_eV_per_atom_in_ranges_from_the_fermi_level": {"−1.5 to 0 eV": 1.09, "−0.3 to 0 eV": 1.21, "0 to 0.3 eV": 0.51, "0 to 1.5 eV": 1.05}, "shares_at_the_fermi_level_percent": {"La 5d": 44, "In 5p": 26, "Sc 3d": 19, "La 4f": 4, "In 5s": 1, "the rest": 6}, "states_at_the_fermi_level_per_eV_per_atom_of_its_element": {"La 5d": 0.75, "La 4f": 0.07, "Sc 3d": 0.65, "In 5s": 0.017, "In 5p": 0.45}}, "ground_state": {"method": "r²SCAN", "program": "our DFT code", "energy_above_hull_meV_per_atom": 45, "magnetic_order": "ferromagnetic", "kind_of_order_is_decided_in_this_method": false}, "notes_on_the_results": {"notes": ["Within 1.5 eV of the Fermi level the density of states, per eV and atom and averaged over about 0.1 eV, is highest (1.71) at −0.45 eV. It stays above half of that from −1.03 to −0.03 eV. Within 1.5 eV of the Fermi level it is lowest (0.47) at the lower end of that range.", "The remaining notes are on the crystal's structure and ground state.", "The magnetic order is undecided, since the lowest states are too close to rank with confidence."]}, "run_times": {"this_property": ["Our DFT code, r²SCAN single point with density of states, 2 runs (10 atoms, 8×8×8 k-mesh, 15×15×15 k-mesh for the density of states, spin-polarised): 7.4 to 13 min each on 16 vCPUs (AMD EPYC)."]}}